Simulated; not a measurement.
{"formula": "RbLiHfS3", "space_group": "Cmcm", "property": "doping limits", "method": {"name": "r²SCAN supercells of the charged native defects, at one k-point, corrected for their size, and set against HSE06's band edges", "program": "VASP 6.6.1, with our DFT code for the band edges and the permittivity, and pydefect 0.10.1 for the correction", "known_error": "Where two crystals' limits differed by 0.75 eV or more, the one with the lower value had reached the higher measured carrier density in 26 of 26 p-type pairs, mostly against three oxides, and 36 of 47 n-type ones, and in wide gaps the limits can be too hopeful by 0.7 eV or more."}, "notes": ["The limits are from vacancies of Rb, Li, Hf and S; interstitial Rb, Li, Hf and S; the antisites S on Rb, S on Li, S on Hf, Rb on S, Li on S, Hf on S, Hf on Rb, Hf on Li and Li on Hf. Net charges are in brackets, with any spin. With its electrons paired, each is taken at its usual charges, or, if it has none, at growing charges of both signs, up to one that is too great for it, and beyond 4 only as far as its ions' full charges lead. Unpaired electrons are tried where one of those states has a level for them. A listed state needn't be the defect's stable one anywhere in the gap, and at a high charge may include carriers that the host traps beside it. The supercell has 60 atoms, and its images lie 10.0 Å apart. There, at one mean-value k-point, away from Γ, VASP relaxed 108 defect structures with PBEsol, and then, with r²SCAN, each defect's best at each charge that it held. A relaxation stops, often at its first step in the second functional, once it is predicted to gain under 4 meV more in the first or 8 meV in the second, and that gain is counted. One that runs out of steps may have up to 50 meV left. The size correction (after Kumagai and Oba) uses a static permittivity of 7 to 42 by axis.", "A limit is the Fermi level at which the first of these native defects costs nothing, and says nothing of whether a dopant dissolves or is shallow.", "The remaining notes are on the crystal's structure and ground state.", "The gap in r²SCAN is typically 20 to 30% too narrow, by our tests."], "caution": "Some of these results are doubtful; see the notes after them.", "values": {"host_band_gap_eV": 2.51, "p_type_limit_above_valence_band_eV": 0.38, "n_type_limit_below_conduction_band_eV": -0.28, "growth_for_these_limits": "the best for each doping"}, "structure": {"cell": {"a": 3.789, "b": 14.504, "c": 9.967}, "sites": [["Rb", "4c", 0, 0.2624, 0.25], ["Li", "4c", 0, 0.5432, 0.25], ["Hf", "4a", 0, 0, 0], ["S", "4c", 0, 0.9517, 0.25], ["S", "8f", 0, 0.3837, 0.5433]], "relaxed_in": "r²SCAN", "starting_structure": "a calculated one, made by putting other elements into a structure from the Materials Project or the Crystallography Open Database and relaxing it with the learned potential PET-OMat"}, "ground_state": {"method": "r²SCAN", "program": "our DFT code", "energy_above_hull_meV_per_atom": 6, "magnetic_order": "none"}, "notes_on_the_results": {"notes": ["Aligned by the mean electrostatic potential, HSE06's valence-band top lies 0.34 eV below r²SCAN's, and its conduction-band bottom 0.21 eV above r²SCAN's, whose gap is 1.96 eV with the supercell's settings. These values leave out spin–orbit coupling, which narrows the ground state's gap by 0.02 eV. HSE06 can make a gap this wide too narrow, and both limits too hopeful. In our tests the limits were up to 0.7 eV too hopeful in main-group oxides and nitrides, and the gaps fell shortest in salts, while those of titanates and a tantalate were about right. The chemical potentials are bounded by the crystal's competing phases, calculated in our DFT code with r²SCAN at 0 K. Any lower form of its own formula is ignored. These energies put the crystal 6 meV per atom above its competing phases of other formulas, which is within the functional's error, so it is taken as level with them, which narrows the chemical potentials' range or fixes them.", "p-type limit: 0.38 eV, counted from the valence-band top into the gap. With the Fermi level there, Hf on Li (3+) and interstitial Li (+) cost nothing. This is with chemical potentials, counted from the elements at 0 K, of −2.21 eV for Rb, −2.22 eV for Li, −5.49 eV for Hf and −0.16 eV for S, in equilibrium with solid Li₂HfS₃ from Alexandria, solid Rb₂HfS₃ from Alexandria and solid Rb₂HfS₄ from the Materials Project. The limit depends on how stable solid Li₂HfS₃ and solid Rb₂HfS₃ really are, for which only a predicted structure was used.", "In that growth, with the Fermi level at the valence-band top, the formation energies, in the order in which the donors would pin it, are −1.14 eV for Hf on Li (3+), −0.38 eV for interstitial Li (+), −0.20 eV for the S vacancy (2+), 0.15 eV for Rb on S (3+), 0.29 eV for S on Li (3+), 1.04 eV for Hf on S (6+), 0.61 eV for Li on S (3+), 0.86 eV for interstitial Hf (4+), 0.63 eV for S on Li (2+, spin 1/2), 0.98 eV for S on Rb (3+), 0.73 eV for Hf on Li (2+, spin 1/2), 1.15 eV for Hf on Rb (3+), 2.04 eV for Hf on S (5+, spin 1/2), 1.33 eV for S on Rb (2+, spin 1/2), 2.15 eV for interstitial Hf (3+, spin 1/2), 2.04 eV for Li on S (2+, spin 1/2), 1.14 eV for S on Li (+), 2.34 eV for Rb on S (2+, spin 1/2), 4.77 eV for Hf on S (4+), 1.24 eV for S on Rb (+), 2.79 eV for Hf on Rb (2+, spin 1/2), 1.53 eV for interstitial Rb (+), 6.20 eV for Hf on S (3+, spin 1/2), 4.13 eV for Li on S (+), 8.30 eV for Hf on S (2+) and 4.75 eV for Rb on S (+). Where a defect costs more at a greater charge, by these energies it never takes that charge with the Fermi level in the gap. Hf on Li (3+) has 4 S at 2.37 Å, where Li had 4 S at 2.32 Å, and lies 0.3 Å off the site.", "n-type limit: −0.28 eV, counted from the conduction-band bottom into the gap, and so inside the band. Only with the Fermi level there would Li on Hf (3−) cost nothing. In a gap this wide, the error in that edge leaves it open whether n-type doping is hindered. This is with chemical potentials, counted from the elements at 0 K, of −1.03 eV for Rb, −1.04 eV for Li, −1.01 eV for Hf and −2.45 eV for S, in equilibrium with solid Li₂HfS₃ from Alexandria, solid Rb₂HfS₃ from Alexandria, solid Li₂S from the Materials Project and solid RbHf₂S₄ (structure by analogy). The limit depends on how stable solid Li₂HfS₃, solid Rb₂HfS₃ and solid RbHf₂S₄ really are, for which only a predicted structure was used.", "In that growth, with the Fermi level at the conduction-band bottom, the formation energies, in the order in which the acceptors would pin it, are 0.83 eV for Li on Hf (3−), 0.32 eV for the Li vacancy (−), 2.43 eV for the Hf vacancy (4−), 0.68 eV for the Rb vacancy (−), 3.59 eV for S on Rb (3−), 3.79 eV for the Hf vacancy (3−, spin 1/2), 4.13 eV for S on Li (3−), 5.76 eV for S on Hf (4−), 3.64 eV for interstitial S (2−), 3.97 eV for S on Rb (2−, spin 1/2), 6.23 eV for S on Hf (3−, spin 1/2), 4.79 eV for S on Li (2−, spin 1/2), 6.65 eV for S on Hf (2−), 3.70 eV for interstitial S (−, spin 1/2), 3.78 eV for S on Li (−), 4.11 eV for S on Rb (−) and 7.78 eV for S on Hf (−, spin 1/2). Where a defect costs more at a greater charge, by these energies it never takes that charge with the Fermi level in the gap. Li on Hf (3−) has 6 S at 2.72 to 2.82 Å and 4 Li at 3.09 to 3.13 Å, where Hf had 6 S at 2.58 Å and 4 Li at 3.19 Å.", "S on Hf (2+) and S on Hf (+) are left out, since each doesn't hold that charge here, and takes electrons from the valence band or from distant atoms. The S vacancy (2−), the S vacancy (−), S on Hf (6−), S on Hf (5−), Rb on S (−), Li on S (−), Hf on S (2−) and Hf on S (−) are left out, since each doesn't hold that charge here, and gives electrons to the conduction band or to distant atoms. Whether a defect holds a charge was tested only in PBEsol or r²SCAN, so a state that is left out might be held with the Fermi level between r²SCAN's band edge and HSE06's. The n-type limit lies beyond r²SCAN's own band edge, so such a state could pin the Fermi level sooner. A hole or an electron in a wide orbital that is made of a band's own states is taken to move with that band's edge from r²SCAN to HSE06. The formation energies above include that change, which is 0.34 eV for S on Rb (2+, spin 1/2), 0.42 eV for Rb on S (+) and 0.21 eV for Rb on S (2+, spin 1/2).", "Another form of this crystal is 2 meV per atom lower, so this one may be unstable to a distortion that this supercell can't hold."]}, "run_times": {"this_property": ["Our DFT code, r²SCAN single point (12 atoms, 48 k-points): 9 s on 4 vCPUs (AMD EPYC).", "Our DFT code, HSE06 single point with band energies (12 atoms, 48 k-points, bands at 3 k-points): 77 s on 16 vCPUs (AMD EPYC).", "Our DFT code, r²SCAN single point with band energies (12 atoms, 80 k-points, bands at 4 k-points): 11 s on 4 vCPUs (AMD EPYC).", "Our DFT code, r²SCAN DFPT Γ-point phonons, permittivity and Born charges with their ground state (12 atoms, 81 k-points, 375-point k-mesh for the density and further k-points of its own for the field's response): 87 s on 16 vCPUs (AMD EPYC).", "pydefect, finite-size charge corrections, 152 runs: 2 to 4 s each on 4 vCPUs, summing to 5.4 min.", "Its runs, timed or not, include those on the perfect crystal, and any on an element, but not those behind its hull of competing phases."]}}